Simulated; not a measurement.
{"formula": "Na4ZrMo4O16", "space_group": "I4_1/a", "property": "refractive index and optical absorption", "method": {"name": "r²SCAN by independent particles, moved to HSE06's gap, without excitons, local fields, phonons or spin–orbit coupling", "program": "dft", "known_error": "In our tests on 54 crystals with direct gaps over 1.2 eV, it missed the refractive index measured below the gap by 3% on average, while Abbe numbers were about a quarter too high, and absorption near the edge was often only half the measured."}, "notes": ["The onsets share the error of HSE06's gap. In our tests on 35 oxides of early transition metals to which it gave over 4 eV, HSE06's gap was always wider than the measured one, mostly an edge of absorption, by 1.0 eV on average.", "The remaining notes are on the crystal's structure and ground state.", "In a wide-gap oxide of Ti, V, Nb, Ta, Mo or W, the gap in r²SCAN is typically 0 to 15% below the measured edge of absorption, by our tests."], "values": {"refractive_index_at_long_wavelengths": 1.94, "electronic_permittivity": 3.78, "refractive_index_at_589_nm": 1.99, "refractive_index_at_589_nm_by_polarisation": {"across c": 2.0, "along c": 1.98}, "birefringence_at_long_wavelengths": 0.014, "birefringence_at_589_nm": 0.015, "abbe_number": 28, "onset_of_direct_absorption_at_1_per_μm_eV": 5.18, "onset_above_band_gap_eV": 0.07, "onset_of_direct_absorption_at_10_per_μm_eV": 5.33, "direct_absorption_at_589_nm_per_μm": 0, "efficiency_of_an_ideal_solar_cell_0.5_μm_thick_by_direct_absorption_percent": 0.0}, "structure": {"origin_choice": 2, "cell": {"a": 11.076, "c": 11.565}, "sites": [["Na", "16f", 0.1132, 0.0256, 0.347], ["Zr", "4a", 0, 0.25, 0.125], ["Mo", "16f", 0.0861, 0.0698, 0.876], ["O", "16f", 0.0442, 0.3997, 0.799], ["O", "16f", 0.0575, 0.3617, 0.2743], ["O", "16f", 0.0793, 0.4198, 0.0576], ["O", "16f", 0.1751, 0.4569, 0.4699]], "relaxed_in": "r²SCAN", "starting_structure": "a measured one from the Crystallography Open Database"}, "ground_state": {"method": "r²SCAN", "program": "dft", "energy_above_hull_meV_per_atom": 0, "magnetic_order": "none"}, "notes_on_the_results": {"notes": ["Every transition is moved up by 1.07 eV, which makes the least direct gap 5.11 eV, as in HSE06. That is also its band gap.", "The transition across r²SCAN's least direct gap, at Γ, is forbidden or nearly so: its Kane energy 2|p|²/m is under 0.01 eV. The first transition at that point whose mean Kane energy is 1 eV or more lies 0.43 eV higher.", "Up to 12 eV, the mean ε₂, smoothed by 0.1 eV, has peaks of 6.2 at 6.1 eV and 5.8 at 9.1 eV."]}, "run_times": {"this_property": ["HSE06 single point with band energies (50 atoms, 2×2×2 k-mesh, bands at 1 k-point): 27 s on 16 vCPUs (AMD EPYC).", "r²SCAN single point with independent-particle optics (50 atoms, 3×3×3 k-mesh, 401 bands, k·p interpolation between the k-points): 56 s on 16 vCPUs (AMD EPYC).", "r²SCAN single point with independent-particle optics (50 atoms, 3×3×3 k-mesh, 1 k-point for the optics, 136 empty bands): 27 s on 16 vCPUs (AMD EPYC).", "Together these used 29 vCPU-minutes."]}}